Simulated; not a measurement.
{"formula": "Sc2AgGa9", "space_group": "P4/mmm", "property": "relaxed structure and formation energy", "method": {"name": "r²SCAN", "program": "dft", "known_error": "On alloys and other crystals with few anions or none in our tests, it missed measured formation enthalpies by 0.05 eV per atom and volumes by 1.5% on average. Its competing phases and elements may have used any of our builds. Put on one zero, their energies agreed within 0.13 meV per atom in nine of ten, but about one magnetic run in fifty ended in another state."}, "notes": ["A learned potential took the relaxation's first steps, and DFT finished it. No distortion of lower symmetry was looked for, except any that an order of spins or orbitals brings, so the crystal may be unstable against one.", "The hull is built from a list of measured and predicted phases of these elements, in the same method. Most of those were relaxed by a learned potential and then loosely by DFT, which in a few left the potential's cell as it was.", "In our tests the cohesive energies of 22 transition metals missed by 0.4 eV per atom on average, and a compound carries its elements' errors in proportion.", "The states at the Fermi level are averaged over about 0.1 eV.", "A label such as Ga1 counts that element's sites, in the structure's order.", "The formation energy is relative to hcp Sc (ferromagnetic in r²SCAN, unlike the real metal; the moments lower that metal by about 40 meV per Sc atom), fcc Ag and α-Ga.", "Our list of phases has no other structure of this formula, so none was compared."], "structure": {"cell": {"a": 4.088, "c": 12.3}, "sites": [["Sc", "2g", 0, 0, 0.3334], ["Ag", "1a", 0, 0, 0], ["Ga", "1c", 0.5, 0.5, 0], ["Ga", "2e", 0, 0.5, 0.5], ["Ga", "2h", 0.5, 0.5, 0.3403], ["Ga", "4i", 0, 0.5, 0.1625]], "relaxed_in": "r²SCAN", "before_relaxation": {"source": "a calculated one from the Alexandria database", "space_group": "P4/mmm", "cell": {"a": 4.142, "c": 12.425}, "sites": [["Sc", "2g", 0, 0, 0.3349], ["Ag", "1a", 0, 0, 0], ["Ga", "1c", 0.5, 0.5, 0], ["Ga", "2e", 0, 0.5, 0.5], ["Ga", "2h", 0.5, 0.5, 0.3387], ["Ga", "4i", 0, 0.5, 0.1642]]}}, "values": {"formation_energy_eV_per_atom": -0.267, "energy_above_hull_meV_per_atom": 76, "cohesive_energy_eV_per_atom": 3.31, "band_gap_eV": 0.0, "states_at_fermi_level_per_eV_per_atom": 0.35, "unenhanced_sommerfeld_coefficient_mJ_per_K2_per_mol_of_atoms": 0.83, "density_g_per_cm3": 6.67, "volume_Å3_per_atom": 17.13, "magnetic_order": "none", "dimensions_of_bonding": 3, "is_polar": false, "nearest_neighbours_Å": {"Ga–Ga": 2.83, "Ag–Ga": 2.86, "Sc–Ga": 2.89}, "neighbours": {"Sc": "12 Ga (8 at 2.89 and 4 at 2.93 Å) [cuboctahedron]", "Ag": "12 Ga (8 at 2.86 and 4 at 2.89 Å) [cuboctahedron]", "Ga1": "8 Ga at 2.86 Å and 4 Ag at 2.89 Å [cuboctahedron]", "Ga2": "8 Ga (4 at 2.83 and 4 at 2.89 Å) and 4 Sc at 2.89 Å [cuboctahedron]", "Ga3": "8 Ga (4 at 2.83 and 4 at 2.99 Å) and 4 Sc at 2.89 Å [cuboctahedron]", "Ga4": "2 Ag at 2.86 Å, 8 Ga (2 at 2.86, 4 at 2.89 and 2 at 2.99 Å) and 2 Sc at 2.93 Å [cuboctahedron]"}, "lowest_mixture_of_other_formulas": [{"formula": "ScGa3", "space_group": "Pm-3m", "share_of_atoms": 0.667, "formation_energy_eV_per_atom": -0.513, "structure_is_from": "the Materials Project"}, {"formula": "Ga", "share_of_atoms": 0.222}, {"formula": "Ag3Ga", "space_group": "R3", "share_of_atoms": 0.111, "formation_energy_eV_per_atom": -0.014, "structure_is_by_analogy": true}], "energy_above_that_mixture_meV_per_atom": 76}, "notes_on_the_results": {"notes": ["No lower state came from starting with parallel or opposed spins."]}, "run_times": {"relaxation_and_ground_state": ["The learned potential PET-MAD, first guess at the structure, which DFT may not use (12 atoms): 20 s on 4 vCPUs (AMD EPYC).", "r²SCAN single point, 6 runs (12 atoms): from 10 s (144 k-points, light settings) to 25 s (432 k-points) on 4 vCPUs (AMD EPYC), summing to 1.7 min.", "r²SCAN single point, 4 runs (24 atoms, 72 k-points, spin-polarised, light settings): 10 to 21 s each on 16 vCPUs (AMD EPYC), summing to 62 s.", "r²SCAN relaxation, 2 runs (12 atoms): 12 s (243 k-points, 5 steps) and 14 s (432 k-points, 4 steps) on 16 vCPUs (AMD EPYC).", "r²SCAN single point with band energies (12 atoms, 256 k-points, bands at 130 k-points): 14 s on 16 vCPUs (AMD EPYC).", "Together these used 35 vCPU-minutes."]}}